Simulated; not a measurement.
{"formula": "K2Sn(NH2)6", "space_group": "R-3", "property": "Seebeck coefficient against doping and temperature", "of": {"carriers": "electrons"}, "method": {"name": "Boltzmann equation at a constant relaxation time, on r²SCAN's bands with spin–orbit coupling", "program": "The DFT code and BoltzTraP2 26.3.1", "known_error": "In our only tests with gaps over 1 eV in r²SCAN, on three oxides and TiCoSb, whose gaps reach 2.2 eV, it fell short of all 14 measured coefficients, typically by a third."}, "notes": ["BoltzTraP2 interpolated the bands from 65 k-points that symmetry leaves distinct, and misses further points near the edges by about 1 meV.", "Each mass is that of one parabolic band with as many electrons and the same conductivity or Seebeck coefficient.", "The values without an axis are for grains of all orientations side by side.", "While one sign of carrier conducts, the coefficient depends on how the relaxation time changes with energy, and not on its length. The second set of values has scattering in proportion to the density of states, which in doped crystals missed measurements by more, nearly always falling short, and sometimes had the wrong sign.", "The highest power factor is sought among the dopings of 10¹⁷ to 10²¹ per cm³ that give the coefficient the carriers' own sign, and leave the Fermi level within 0.5 eV of the gap.", "Doping only moves the Fermi level in the static crystal's bands, which is crude at 10²¹ per cm³. Phonon drag and polarons are left out, and whether the crystal can be so doped or so heated isn't calculated.", "The remaining notes are on the crystal's structure and ground state.", "The gap in r²SCAN is typically 20 to 30% too narrow, by our tests."], "caution": "Some of these results are doubtful; see the notes after them.", "structure": {"cell": {"a": 6.317, "c": 20.026}, "sites": [["K", "6c", 0, 0, 0.178], ["Sn", "3a", 0, 0, 0], ["N", "18f", 0.003, 0.2795, 0.0657], ["H", "18f", 0.0421, 0.7636, 0.2957], ["H", "18f", 0.0692, 0.5534, 0.2584]], "relaxed_in": "r²SCAN", "starting_structure": "a calculated one from the Materials Project"}, "values": {"net_doping_per_cm3": [1e+18, 1e+19, 1e+20, 1e+21], "seebeck_coefficient_microvolt_per_K": {"300 K": [-392, -202, -63, null], "600 K": [-482, -287, -116, null], "900 K": [-535, -339, -157, null]}, "seebeck_coefficient_with_scattering_by_density_of_states_microvolt_per_K": {"300 K": [-342, -160, -40, null], "600 K": [-433, -240, -80, null], "900 K": [-485, -289, -114, null]}, "seebeck_coefficient_by_axis_microvolt_per_K": {"a": {"300 K": [-392, -202, -63, null], "600 K": [-482, -287, -116, null], "900 K": [-536, -340, -158, null]}, "c": {"300 K": [-391, -202, -62, null], "600 K": [-481, -286, -114, null], "900 K": [-534, -337, -155, null]}}, "conductivity_over_relaxation_time_1e18_per_ohm_m_s": {"300 K": [0.061, 0.61, 5.8, null], "600 K": [0.059, 0.59, 5.7, null], "900 K": [0.058, 0.57, 5.6, null]}, "conductivity_over_relaxation_time_by_axis_1e18_per_ohm_m_s": {"a": {"300 K": [0.06, 0.6, 5.7, null], "600 K": [0.059, 0.58, 5.7, null], "900 K": [0.057, 0.57, 5.5, null]}, "c": {"300 K": [0.063, 0.63, 5.9, null], "600 K": [0.061, 0.61, 5.8, null], "900 K": [0.059, 0.59, 5.6, null]}}, "fermi_level_above_the_conduction_band_bottom_eV": {"300 K": [-0.05, 0.02, 0.17, null], "600 K": [-0.16, -0.03, 0.15, null], "900 K": [-0.29, -0.1, 0.13, null]}, "conductivity_mass_in_electron_masses": {"300 K": [0.46, 0.46, 0.49, null], "600 K": [0.47, 0.48, 0.49, null], "900 K": [0.49, 0.49, 0.51, null]}, "seebeck_mass_in_electron_masses": {"300 K": [0.45, 0.45, 0.46, null], "600 K": [0.46, 0.46, 0.46, null], "900 K": [0.46, 0.46, 0.47, null]}, "highest_power_factor_over_relaxation_time_1e10_W_per_m_K2_s": {"300 K": 2.8, "600 K": 7.7, "900 K": 14}, "doping_at_that_power_factor_per_cm3": {"300 K": 3e+19, "600 K": 7e+19, "900 K": 1e+20}, "seebeck_coefficient_at_that_power_factor_microvolt_per_K": {"300 K": -133, "600 K": -135, "900 K": -136}, "gap_of_these_bands_eV": 2.96}, "ground_state": {"method": "r²SCAN", "program": "dft", "energy_above_hull_meV_per_atom": 0, "magnetic_order": "none"}, "notes_on_the_results": {"notes": ["The bands have a gap of 2.96 eV, against a gap of 2.96 eV without spin–orbit coupling.", "Within 0.3 eV of their bottom, the conduction bands have minima at Γ (one valley).", "A null Seebeck coefficient at one doping is where the Fermi level would lie over 0.5 eV beyond the gap, which wasn't calculated."]}, "run_times": {"this_property": ["r²SCAN+SOC single point with band energies, 3 runs (21 atoms, 50 k-points): from 8 s (bands at 15 k-points) to 13 s (bands at 39 k-points) on 16 vCPUs (AMD EPYC), summing to 31 s.", "BoltzTraP2, band interpolation and Boltzmann transport (21 atoms, 6 bands, 65 irreducible k-points): 7 s on 4 vCPUs (AMD EPYC).", "BoltzTraP2, band interpolation and search for valleys (21 atoms, 6 bands, 65 irreducible k-points): 4 s on 4 vCPUs (AMD EPYC).", "Together these used 9.0 vCPU-minutes."]}}